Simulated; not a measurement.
{"formula": "Fe3Ni12Pt", "space_group": "P4/mmm", "property": "electric field gradients and quadrupole couplings", "method": {"name": "r²SCAN", "program": "dft", "known_error": "In our tests on 74 crystals, none a known magnet or with a U, 83 quadrupole couplings lay typically 10% from the measured ones, but small ones can be far off, and in four salts with nearly degenerate d orbitals Fe's Mössbauer splittings were mostly 1.6 to 3 times too large."}, "notes": ["Spin–orbit coupling is left out, which can move the gradients at and beside Pt. In our tests it moved some heavy elements' by next to nothing, and Bi's in Bi₂Se₃ by over half.", "The gradients are those of the magnetic state, whose order, uneven filling of the orbitals or slight distortion can give a site a gradient or an asymmetry that the structure's symmetry forbids.", "The remaining notes are on the crystal's structure and ground state.", "r²SCAN puts the magnetic metals Cr, Fe and Co too low in energy beside many of their compounds, so one that has been made can seem unstable, most of all where that element is among its competing phases.", "r²SCAN can give a metal moments that are too large, or that the real one lacks, and can choose the wrong order."], "caution": "Some of these results are doubtful; see the notes after them.", "values": {"sites": null}, "structure": {"cell": {"a": 3.55, "c": 14.113}, "sites": [["Fe", "1a", 0, 0, 0], ["Fe", "2g", 0, 0, 0.2469], ["Ni", "1c", 0.5, 0.5, 0], ["Ni", "1d", 0.5, 0.5, 0.5], ["Ni", "2h", 0.5, 0.5, 0.2458], ["Ni", "4i", 0, 0.5, 0.1229], ["Ni", "4i", 0, 0.5, 0.3679], ["Pt", "1b", 0, 0, 0.5]], "relaxed_in": "r²SCAN", "starting_structure": "a calculated one from the Alexandria database"}, "ground_state": {"method": "r²SCAN", "program": "dft", "energy_above_hull_meV_per_atom": 17, "magnetic_order": "ferromagnetic"}, "notes_on_the_results": {"notes": ["The gradients are for atoms at rest. Vzz is the tensor's principal value of largest size, in 10²¹ V/m², and η its asymmetry. A site's number counts its element's sites in the structure's order. None is given as a value, since a gradient at Pt didn't settle.", "The gradient at Pt didn't settle, since its Vzz of about +0.08 changes by 0.34 on a coarser mesh of k-points.", "Vzz at other sites: Fe1 −0.23, Fe2 −0.85, Ni1 +1.00, Ni2 +2.67, Ni3 +1.31, Ni4 +1.31, Ni5 +2.16.", "At another element's site that isn't called unsure, a coarser mesh of k-points may change the gradient by up to a quarter, or by 0.04 × 10²¹ V/m² where it is small."]}, "run_times": {"this_property": ["r²SCAN single point with electric field gradients, 2 runs (16 atoms, spin-polarised, 800 eV cutoff): 2.2 min (484 k-points) and 5.5 min (1,014 k-points) on 16 vCPUs (Intel Xeon)."]}}